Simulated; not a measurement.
{"formula": "Rb3CuF7", "space_group": "P4/mbm", "property": "Bader charges", "method": {"name": "r²SCAN, with Bader's analysis of the density", "program": "our DFT code", "known_error": "In our tests on over 100 crystals, our DFT code's and VASP's mean charges of an element differed by 0.01 e in the median, and by about 0.3 e at most, in perchlorates, where our DFT code's match a calculation with all the electrons."}, "notes": ["Sites are numbered by element in the order of the structure's list, and are given only where an element's atoms differ by 0.05 e or more.", "A Bader charge is not an oxidation state: in a salt it's usually smaller, and in an alloy it also counts how the atoms share the space.", "Our own script averages the atoms' charges, and gives any maximum of the density on a bond between two like atoms of a non-metal or metalloid to those atoms.", "Electrons between the atoms, as in an electride, count as an atom's unless the density has a maximum there.", "The remaining notes are on the crystal's structure and ground state.", "Without a U, r²SCAN can turn an insulating oxide or halide with moments into a metal.", "r²SCAN can give a metal moments that are too large, or that the real one lacks, and can choose the wrong order."], "caution": "The crystal's structure or ground state is in some doubt; see the notes after the results.", "structure": {"cell": {"a": 7.869, "c": 5.973}, "sites": [["Rb", "2a", 0, 0, 0], ["Rb", "4h", 0.1835, 0.6835, 0.5], ["Cu", "2d", 0, 0.5, 0], ["F", "2b", 0, 0, 0.5], ["F", "4g", 0.1589, 0.6589, 0], ["F", "8k", 0.3829, 0.8829, 0.2223]], "relaxed_in": "r²SCAN", "starting_structure": "a calculated one from the Alexandria database"}, "values": {"mean_charges_e": {"Rb": 0.92, "Cu": 1.81, "F": -0.65}, "charges_of_unlike_sites_e": {"F1": -0.79, "F2": -0.57, "F3": -0.65}, "mean_basin_volumes_Å3": {"Rb": 24.8, "Cu": 6.4, "F": 14.9}}, "ground_state": {"method": "r²SCAN", "program": "our DFT code", "energy_above_hull_meV_per_atom": 7, "magnetic_order": "ferrimagnetic", "kind_of_order_is_decided_in_this_method": false}, "notes_on_the_results": {"notes": ["The remaining notes are on the crystal's structure and ground state.", "The magnetic order is undecided, since the lowest states are too close to rank with confidence.", "The ground state's Fermi level lies less than 0.1 eV below a gap of about 0.8 eV, with 2 holes between them for every 22 atoms."]}, "run_times": {"this_property": ["Our DFT code, r²SCAN single point with Bader charges (22 atoms, 250 k-points, spin-polarised): 1.8 min on 16 vCPUs (Intel Xeon)."]}}